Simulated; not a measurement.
{"formula": "NaSbS2", "space_group": "C2/m", "property": "band gap under pressure", "method": {"name": "r²SCAN, from cells of slightly less and more volume with the shape and atoms relaxed, at 0 K", "program": "dft", "known_error": "In our tests of r²SCAN on nine mostly stiff crystals without moments, the gap's dE/d ln V was on average 1.0 eV from the measured one and its dE/dP 7 meV per GPa, though a soft crystal's error per GPa can be many times that."}, "notes": ["The slopes leave out spin–orbit coupling, which can change them.", "The remaining notes are on the crystal's structure and ground state.", "A real form can lie above another if it is made at high pressure or temperature. DFT can also misrank two forms, as r²SCAN puts rutile above anatase, and hcp Co above bcc."], "caution": "Some of these results are doubtful; see the notes after them.", "values": {"gap_slope_with_pressure_meV_per_GPa": -104, "gap_slope_with_log_volume_eV": 2.75, "least_direct_gap_slope_with_log_volume_eV": 2.75, "hydrostatic_bulk_modulus_GPa": 26.6}, "structure": {"cell": {"a": 12.773, "b": 5.571, "c": 5.897, "beta": 116.07}, "sites": [["Na", "4i", 0.1268, 0, 0.374], ["Sb", "4i", 0.3668, 0, 0.084], ["S", "4i", 0.1371, 0, 0.8767], ["S", "4i", 0.3786, 0, 0.6862]], "relaxed_in": "r²SCAN", "starting_structure": "a calculated one from the Materials Project"}, "ground_state": {"method": "r²SCAN", "program": "dft", "energy_above_hull_meV_per_atom": 27, "band_gap_eV": 0.61, "band_gap_with_spin_orbit_eV": 0.59, "magnetic_order": "none"}, "notes_on_the_results": {"notes": ["With 2% less and more volume (steps of 0.02 in ln V), and the shape and atoms relaxed, the pressure changes by +0.58 and −0.49 GPa, which is a bulk modulus of 26.6 GPa. Each 1% of volume changes a by 0.32%, b by 0.17% and c by 0.48%, and the angles too.", "The r²SCAN gap changes by −53 meV when squeezed and by +57 meV when stretched, so dE/d ln V is 2.75 eV and dE/dP is −103.5 meV per GPa.", "The gap stays direct, so the least direct gap has nearly the same slope.", "A small strain leads to a lower energy, so the structure may be unstable, and these results are for it with its symmetry kept.", "The remaining notes are on the crystal's structure and ground state.", "The crystal lies 27 meV per atom above another structure of this formula, one from the Materials Project in space group C2/c.", "Without spin–orbit coupling, a narrow gap in r²SCAN of a compound of Sb, Te, Hg or Tl can be too wide as well as too narrow."]}, "run_times": {"this_property": ["r²SCAN relaxation in a fixed cell, 9 runs (8 atoms, 200 k-points): from 9 s (4 steps) to 16 s (6 steps) on 16 vCPUs (AMD EPYC), summing to 1.8 min.", "r²SCAN single point with band energies, 3 runs (8 atoms, 48 k-points): from 8 s (bands at 50 k-points) to 8 s (bands at 49 k-points) on 4 vCPUs (AMD EPYC), summing to 24 s.", "Together these used 30 vCPU-minutes."]}}